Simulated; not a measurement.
{"formula": "TiMnPt2Ga2", "space_group": "P-3m1", "property": "optical response and colour of a metal", "method": {"name": "r²SCAN", "program": "dft", "known_error": "In our tests on 21 metals, its reflectance near 633 nm missed the measured one by 4 percentage points in the median, but by 19 to 28 in copper, TiN and AuAl₂, and in an earlier test by 38 in VN."}, "notes": ["The spectrum is that of independent particles, without local fields or spin–orbit coupling. The free electrons' damping isn't calculated, but taken as 0.1 eV. The transitions between bands are smeared by 0.1 eV, and their lifetimes, which would smooth peaks and dips, are left out.", "A reflectance is a flat surface's at normal incidence, and the colour is that of its mirror reflection in daylight. They and ε are means over polarisations. The film is free-standing and has that mean ε, and the sunlight is AM1.5G. The sphere is far smaller than the wavelength, and a value for a range is a mean over photon energy.", "These are the figures of the magnetic order that is given, and can change much with that order. The plasma energy and colour can be far off if the moments are false.", "The lowest plasmon is taken as the first energy at which ε₁ rises through zero with an ε₂ under 2, or under 5 if that zero is sharp. The strongest peak of energy loss can lie far higher. Over 8 eV ε₁ often grazes zero, so the plasmon can be many eV wide, and another zero could have counted. Its energy hasn't been tested against measurement.", "The remaining notes are on the crystal's structure and ground state.", "r²SCAN can give a metal moments that are too large, or that the real one lacks, and can choose the wrong order."], "values": {"unscreened_plasma_energy_of_free_electrons_eV": 5.49, "least_unscreened_plasma_energy_over_polarisations_eV": 5.4, "polarisation_of_plasmon_and_onset": "none, as they are those of the mean ε", "lowest_plasmon_eV": 15.16, "interband_onset_eV": null, "reflectance_percent": {"450 nm": 47, "550 nm": 50, "633 nm": 53, "650 nm": 53}, "permittivity_at_633_nm": {"ε1": -2.1, "ε2": 18}, "interband_ε2": {"0.5 eV": 53, "0.75 eV": 37, "1 eV": 37, "1.25 eV": 25, "1.5 eV": 17, "2 eV": 17, "3 eV": 12, "5 eV": 9.7}, "plasmonic_quality_−ε1/ε2_at_633_nm": 0.12, "colour_CIELAB": {"L*": 76, "a*": 2, "b*": 5, "C*": 5}, "sunlight_absorbed_by_an_opaque_piece_percent": 40, "daylight_through_a_10_nm_film_percent": 30, "width_of_hyperbolic_range_eV": 0.0, "absorption_of_a_small_sphere_in_water_um2_per_um3": {"400 to 700 nm": 17, "700 to 1350 nm": 6.3}, "mean_interband_ε2_from_800_to_2500_nm": 33}, "structure": {"cell": {"a": 4.36, "c": 5.502}, "sites": [["Ti", "1a", 0, 0, 0], ["Mn", "1b", 0, 0, 0.5], ["Pt", "2d", "1/3", "2/3", 0.2542], ["Ga", "2d", "1/3", "2/3", 0.7467]], "relaxed_in": "r²SCAN", "starting_structure": "a calculated one from the Open Quantum Materials Database"}, "ground_state": {"method": "r²SCAN", "program": "dft", "energy_above_hull_meV_per_atom": 18, "magnetic_order": "ferrimagnetic"}, "notes_on_the_results": {"notes": ["The free electrons' plasma energy is 5.49 eV (5.4 across c and 5.7 along c). The mean ε₁ first rises through zero at 2.47 eV, but with an ε₂ of 13 that is too damped to count as a plasmon. The lowest zero that is sharp, or has little loss, is the plasmon at 15.16 eV.", "The mean ε₂ of the transitions between bands is already over 1 at 0.3 eV, the lowest energy that is looked at, so no onset is given. A clear window, in which it stays under 1 just above the plasmon, is looked for only where the plasmon lies under 5 eV.", "At 633 nm, by axis, ε is 0.67 + 15i across c and −7.7 + 23i along c. Depending on the polarisation, it reflects 48% across c and 63% along c, a contrast of 15 points.", "The absorption of a small sphere of it in water has no strong, clear peak between 0.5 and 5 eV, but rises to 54 μm² per μm³ by 5 eV. The sphere's plasmon needs ε₁ near −3.5 and a small ε₂.", "From 1.77 eV to 3.94 eV, ε₁ is negative for one polarisation and positive for another, and that is the widest of several such stretches. But to count as hyperbolic it has to be larger in size than ε₂ in both, and no such range is 0.05 eV wide. Within that stretch it comes nearest at 2.60 eV, where ε is 4.4 + 12i across c and −6.1 + 13i along c."]}, "run_times": {"this_property": ["r²SCAN single point with independent-particle optics (6 atoms, 972 k-points, 49 empty bands, k·p interpolation between the k-points, spin-polarised): 17 min on 4 vCPUs (Intel Xeon)."]}}